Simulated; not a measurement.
{"formula": "Au2PdAl", "space_group": "Cmcm", "property": "orbital make-up of the electronic states", "method": {"name": "r²SCAN, with Löwdin's projections of the states", "program": "our DFT code", "known_error": "In our tests on 61 crystals, our DFT code and VASP agreed within 0.05 eV on a centre and 1 point on a share nine times in ten, but another choice of orbitals often changes a share by 10 to 60% of itself, and typically moves a centre by 0.1 eV, or by 0.3 for an early metal's d and 0.7 for a metal's p."}, "notes": ["Our DFT code projects the states on free atoms' orbitals, made orthogonal by Löwdin's method, and our own script averages over energy, so counts and shares are approximate.", "A shell's centre is the mean energy of the middle 80% of its filled states, over all its element's atoms, and its marks are the means around their 10% and 90% points. Its count includes its share of the bonds, so a formally empty shell has one too.", "Energies are from the Fermi level, and states are counted down to −12 eV, or −17 for Al 3p. A shell may have gaps between its marks, so its centre is a mean and needn't be a level. Weight in a distant band can pull a mark far out, and the centre too.", "Densities of states are of both spins, and are converged to about 5%, except beside narrow peaks and in dips. Those at the Fermi level are averaged over about 0.1 eV, so beside a steep edge they take in its tail.", "The rest of the states lies in shells that aren't named, such as most elements' outer s, or in no orbital, as between the atoms. Most metals' empty p shells aren't projected on, so their neighbours' counts and shares take in part of that weight.", "These states are calculated without spin–orbit coupling, which would split Au 5d."], "values": {"filled_shells": {"Au 5d": {"electrons_per_atom": 9.7, "centre_eV": -4.9, "lower_mark_eV": -6.4, "upper_mark_eV": -2.8}, "Pd 4d": {"electrons_per_atom": 9.4, "centre_eV": -2.8, "lower_mark_eV": -5.3, "upper_mark_eV": -1.4}, "Al 3p": {"electrons_per_atom": 2.3, "centre_eV": -4.41, "lower_mark_eV": -7.8, "upper_mark_eV": -0.6}}, "states_at_the_fermi_level_per_eV_per_atom": 0.3, "mean_states_per_eV_per_atom_in_ranges_from_the_fermi_level": {"−1.5 to 0 eV": 0.42, "−0.3 to 0 eV": 0.35, "0 to 0.3 eV": 0.27, "0 to 1.5 eV": 0.24}, "shares_at_the_fermi_level_percent": {"Al 3p": 29, "Pd 4d": 22, "Au 5d": 14, "the rest": 36}, "states_at_the_fermi_level_per_eV_per_atom_of_its_element": {"Au 5d": 0.082, "Pd 4d": 0.26, "Al 3p": 0.35}}, "structure": {"cell": {"a": 3.013, "b": 11.323, "c": 7.594}, "sites": [["Au", "8f", 0, 0.1241, 0.058], ["Pd", "4c", 0, 0.4441, 0.25], ["Al", "4c", 0, 0.7659, 0.25]], "relaxed_in": "r²SCAN", "starting_structure": "a calculated one from the Alexandria database"}, "ground_state": {"method": "r²SCAN", "program": "our DFT code", "energy_above_hull_meV_per_atom": 67, "magnetic_order": "none"}, "notes_on_the_results": {"notes": ["Within 1.5 eV of the Fermi level the density of states, per eV and atom and averaged over about 0.1 eV, is highest (0.82) at the lower end of that range. Within 1.5 eV of the Fermi level it is lowest (0.22) at +1.20 eV.", "The remaining notes are on the crystal's structure and ground state.", "The crystal's relaxation began in space group P2_1/m with 8 atoms in the primitive cell, and ended within 0.03 Å of the higher symmetry of space group Cmcm.", "Another structure of this formula, one from Alexandria in space group Fmmm, lies 30 meV per atom below the crystal."]}, "run_times": {"this_property": ["Our DFT code, r²SCAN single point with density of states (8 atoms, 720 k-points, 4,356-point k-mesh for the density of states): 78 s on 16 vCPUs (Intel Xeon)."]}}